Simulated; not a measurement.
{"material": "LaH₂ on Ge(001)", "family": "metallic compounds on silicon and germanium", "design": {"semiconductor": "Ge", "face": "(001)", "contact": "LaH2"}, "name": "LaH₂ on Ge(001)", "semiconductor": "Ge", "semiconductor_face": "(001)", "contact": "LaH2", "contact_structure": "relaxed from COD 1538926", "contact_space_group": "Fm-3m", "spin": "none, so any magnetic order is left out", "terminating_element": null, "segregated_element": null, "method": "Periodic cells of alternating semiconductor and contact, each with two interfaces and its own orientation of the contact, which takes the strain. The learned potential PET-MAD chose each cell's endings and arrangement. Our DFT code then relaxed all but the semiconductor's middle in r²SCAN (PAW, 480 eV). A barrier joins r²SCAN's Fermi level to the bulk's HSE06 band edges through the electrostatic potential in that middle, with spin–orbit coupling in the valence edge. It and the interface energy are means of the cell's two interfaces. The interface energy is against the bulk semiconductor and the strained contact, whose strain energy is the learned potential's, at the chemical potentials given, which are in the middle of any range that is left free, and against the pure element for any added atoms. That with no reservoir has each cell at the potentials that favour it least, of those that the two crystals allow. A relaxation has settled once its forces are under 0.12 eV/Å and the next step promises under 0.03 eV, or once they are under 0.35 eV/Å and two steps have gained under 0.03 eV.", "check_against_measurements": {"summary": "This method failed its comparison with measurements on such contacts. Against published barriers of 12 compound contacts on Si and Ge, half of them sputtered nitrides and most with one reading, it was 0.30 eV off (root mean square). The difference between two contacts was 0.36 eV off, which is worse than the 0.26 eV of predicting none, and had the right sign in only 7 of 18 pairs that differ by 0.2 eV or more. Three of the nitrides, including the worst miss, had an amorphous layer at the interface, which the calculation lacks, but it fails without them too. SiGe and interface energies are unchecked. So these values are this method's, and aren't known to be a real contact's.", "properties": {}}, "known_limit": "In the comparison with measurements, six of the seven contacts on Ge whose electron barriers were calculated under 0.35 eV measure 0.49 to 0.60 eV. So a low calculated electron barrier on Ge, or a high one for holes, is probably not a real contact's.", "notes": ["every interface is clean and at 0 K; the search lets the outer 3 to 4 Å of each crystal mix, which for a reactive metal can take up most or all of the contact, as that may be only 11 Å thick", "the search is short and can miss the lowest arrangement, and the barriers have no image lowering or band bending", "the k-mesh is shifted to leave out the zone's centre, so states at a band's very edge aren't sampled; a negative barrier means that the Fermi level lies in the band, and its size is rough", "VASP supplied the band edges' small steps from the k-mesh to the true extrema, and the spin–orbit shift"], "caution": "Some of these results are doubtful; see the notes after them.", "electron_barrier_eV": 0.26, "hole_barrier_eV": 0.39, "hse06_band_gap_eV": 0.65, "interface_energy_J_per_m2": -0.18, "interface_energy_with_no_reservoir_J_per_m2": 0.51, "values_are": "means over the cells", "cells_without_a_result": 0, "barrier_standard_error_eV": 0.1, "barrier_standard_error_is": "from the 0.14 eV by which such a contact's cells usually scatter", "chemical_potentials_against_the_elements_eV": {"Ge": 0.0, "La": -1.11, "H": -0.56}, "cells": [{"contact_face": "(100)", "contact_strains_percent": [0.2, 0.2], "area_angstrom2": 64.4, "formula": "H32Ge60La20", "electron_barrier_eV": 0.18, "hole_barrier_eV": 0.48, "interface_energy_J_per_m2": -0.38, "k_mesh": [4, 4, 1], "largest_force_eV_per_angstrom": 0.108, "relaxation_settled": true, "thickest_mixed_layer_angstrom": 0.0, "contact_atoms": 52, "contact_atoms_over_3.6_angstrom_from_the_semiconductors": 28, "structure_from_the_learned_potential": {"lattice_angstrom": [[8.027, 0.0, 0.0], [0.0, 8.027, 0.0], [1.991, 1.999, 33.939]], "species": ["La", "La", "La", "La", "H", "H", "H", "H", "H", "H", "H", "H", "La", "La", "La", "La", "Ge", "Ge", "Ge", "Ge", "Ge", "Ge", "Ge", "Ge", "Ge", "Ge", "Ge", "Ge", "Ge", "Ge", "Ge", "Ge", "Ge", "Ge", "Ge", "Ge", "Ge", "Ge", "Ge", "Ge", "Ge", "Ge", "Ge", "Ge", "Ge", "Ge", "Ge", "Ge", "Ge", "Ge", "Ge", "Ge", "Ge", "Ge", "Ge", "Ge", "Ge", "Ge", "Ge", "Ge", "Ge", "Ge", "Ge", "Ge", "Ge", "Ge", "Ge", "Ge", "Ge", "Ge", "Ge", "Ge", "Ge", "Ge", "Ge", "Ge", "La", "La", "La", "La", "H", "H", "H", "H", "H", "H", "H", "H", "La", "La", "La", "La", "H", "H", "H", "H", "H", "H", "H", "H", "La", "La", "La", "La", "H", "H", "H", "H", "H", "H", "H", "H"], "cartesian_positions_angstrom": [[2.025, 2.009, -14.119], [2.025, 6.022, -14.119], [6.038, 6.022, -14.119], [6.038, 2.009, -14.119], [8.042, 6.023, -12.786], [4.029, 2.01, -12.786], [4.029, 6.023, -12.786], [8.042, 2.01, -12.786], [2.021, 8.027, -12.752], [6.034, 4.014, -12.752], [2.021, 4.014, -12.752], [6.034, 8.027, -12.752], [8.043, 8.027, -11.29], [8.043, 4.014, -11.29], [4.03, 8.027, -11.29], [4.03, 4.014, -11.29], [6.034, 2.01, -10.054], [2.021, 2.01, -10.054], [6.034, 6.023, -10.054], [2.021, 6.023, -10.054], [6.028, 8.031, -8.551], [2.015, 8.031, -8.551], [2.015, 4.018, -8.551], [6.028, 4.018, -8.551], [8.034, 8.03, -7.114], [4.02, 4.017, -7.114], [4.02, 0.003, -7.114], [8.034, 4.017, -7.115], [4.014, 6.023, -5.685], [4.014, 2.01, -5.686], [0.001, 6.023, -5.685], [0.001, 2.01, -5.686], [6.02, 2.007, -4.257], [6.02, 6.02, -4.257], [2.007, 2.007, -4.257], [2.007, 6.02, -4.257], [6.02, 4.013, -2.838], [6.02, 8.027, -2.838], [2.007, 4.013, -2.838], [2.007, 8.027, -2.838], [0.0, 0.0, -1.419], [0.0, 4.013, -1.419], [4.013, 0.0, -1.419], [4.013, 4.013, -1.419], [0.0, 2.007, 0.0], [0.0, 6.02, 0.0], [4.013, 2.007, 0.0], [4.013, 6.02, 0.0], [2.007, 6.02, 1.419], [2.007, 2.007, 1.419], [6.02, 6.02, 1.419], [6.02, 2.007, 1.419], [2.007, 8.027, 2.838], [2.007, 4.013, 2.838], [6.02, 8.027, 2.838], [6.02, 4.013, 2.838], [4.013, 4.013, 4.257], [4.013, 0.0, 4.257], [8.027, 4.013, 4.257], [8.027, 0.0, 4.257], [4.01, 6.02, 5.684], [4.01, 2.006, 5.684], [8.024, 6.02, 5.686], [8.024, 2.006, 5.686], [2.004, 2.005, 7.111], [2.004, 6.018, 7.111], [6.014, 6.018, 7.111], [6.014, 2.005, 7.111], [2.0, 4.011, 8.547], [2.0, 8.024, 8.547], [6.014, 8.024, 8.547], [6.014, 4.011, 8.547], [4.005, 8.021, 10.048], [8.019, 4.008, 10.049], [4.005, 4.008, 10.048], [8.019, -0.005, 10.049], [1.998, 6.016, 11.276], [6.012, 6.016, 11.276], [6.012, 2.002, 11.276], [1.998, 2.002, 11.276], [2.0, 4.008, 12.738], [2.0, 8.021, 12.738], [6.013, 8.021, 12.738], [6.013, 4.008, 12.738], [4.005, 6.017, 12.77], [8.019, 2.003, 12.77], [4.005, 2.003, 12.77], [8.019, 6.017, 12.77], [-0.004, 4.009, 14.101], [-0.004, 8.023, 14.101], [4.01, 4.009, 14.101], [4.01, 8.023, 14.101], [2.0, -0.003, 15.542], [2.0, 4.01, 15.542], [6.014, -0.003, 15.542], [6.014, 4.01, 15.542], [-0.005, 2.001, 15.546], [-0.005, 6.014, 15.546], [4.009, 2.001, 15.546], [4.009, 6.014, 15.546], [6.019, 6.015, 16.962], [6.019, 2.002, 16.962], [2.005, 6.015, 16.962], [2.005, 2.002, 16.962], [-0.003, 6.016, 18.382], [-0.003, 2.003, 18.382], [4.01, 6.016, 18.382], [4.01, 2.003, 18.382], [6.018, 8.022, 18.379], [6.018, 4.008, 18.379], [2.005, 8.022, 18.379], [2.005, 4.008, 18.379]]}, "structure_relaxed_in_r2scan": {"lattice_angstrom": [[8.027, 0.0, 0.0], [0.0, 8.027, 0.0], [1.991, 2.002, 33.899]], "species": ["La", "La", "La", "La", "H", "H", "H", "H", "H", "H", "H", "H", "La", "La", "La", "La", "Ge", "Ge", "Ge", "Ge", "Ge", "Ge", "Ge", "Ge", "Ge", "Ge", "Ge", "Ge", "Ge", "Ge", "Ge", "Ge", "Ge", "Ge", "Ge", "Ge", "Ge", "Ge", "Ge", "Ge", "Ge", "Ge", "Ge", "Ge", "Ge", "Ge", "Ge", "Ge", "Ge", "Ge", "Ge", "Ge", "Ge", "Ge", "Ge", "Ge", "Ge", "Ge", "Ge", "Ge", "Ge", "Ge", "Ge", "Ge", "Ge", "Ge", "Ge", "Ge", "Ge", "Ge", "Ge", "Ge", "Ge", "Ge", "Ge", "Ge", "La", "La", "La", "La", "H", "H", "H", "H", "H", "H", "H", "H", "La", "La", "La", "La", "H", "H", "H", "H", "H", "H", "H", "H", "La", "La", "La", "La", "H", "H", "H", "H", "H", "H", "H", "H"], "cartesian_positions_angstrom": [[2.017, 2.007, -14.153], [2.017, 6.02, -14.153], [6.03, 6.02, -14.153], [6.03, 2.007, -14.153], [8.036, 6.02, -12.79], [4.023, 2.007, -12.79], [4.023, 6.02, -12.79], [8.036, 2.007, -12.79], [2.017, 8.027, -12.722], [6.03, 4.013, -12.722], [2.017, 4.013, -12.722], [6.03, 8.027, -12.722], [8.036, 8.027, -11.267], [8.036, 4.014, -11.267], [4.022, 8.027, -11.267], [4.022, 4.014, -11.267], [6.028, 2.007, -10.033], [2.014, 2.007, -10.033], [6.028, 6.02, -10.033], [2.014, 6.02, -10.033], [6.026, 8.027, -8.54], [2.012, 8.027, -8.54], [2.012, 4.013, -8.54], [6.026, 4.013, -8.54], [8.031, 8.025, -7.114], [4.018, 4.013, -7.114], [4.018, -0.001, -7.114], [8.031, 4.013, -7.114], [4.014, 6.019, -5.692], [4.014, 2.006, -5.693], [0.001, 6.019, -5.692], [0.001, 2.006, -5.693], [6.02, 2.007, -4.257], [6.02, 6.02, -4.257], [2.007, 2.007, -4.257], [2.007, 6.02, -4.257], [6.02, 4.013, -2.838], [6.02, 8.027, -2.838], [2.007, 4.013, -2.838], [2.007, 8.027, -2.838], [0.0, 0.0, -1.419], [0.0, 4.013, -1.419], [4.013, 0.0, -1.419], [4.013, 4.013, -1.419], [0.0, 2.007, 0.0], [0.0, 6.02, 0.0], [4.013, 2.007, 0.0], [4.013, 6.02, 0.0], [2.007, 6.02, 1.419], [2.007, 2.007, 1.419], [6.02, 6.02, 1.419], [6.02, 2.007, 1.419], [2.007, 8.027, 2.838], [2.007, 4.013, 2.838], [6.02, 8.027, 2.838], [6.02, 4.013, 2.838], [4.013, 4.013, 4.257], [4.013, 0.0, 4.257], [8.027, 4.013, 4.257], [8.027, 0.0, 4.257], [4.011, 6.02, 5.69], [4.011, 2.006, 5.69], [8.024, 6.02, 5.693], [8.024, 2.006, 5.693], [2.005, 2.005, 7.114], [2.005, 6.018, 7.114], [6.016, 6.018, 7.113], [6.016, 2.005, 7.113], [2.005, 4.011, 8.539], [2.005, 8.025, 8.539], [6.019, 8.025, 8.539], [6.019, 4.011, 8.539], [4.012, 8.024, 10.032], [8.025, 4.011, 10.032], [4.012, 4.011, 10.032], [8.025, -0.002, 10.032], [2.005, 6.017, 11.267], [6.018, 6.017, 11.267], [6.018, 2.003, 11.267], [2.005, 2.003, 11.267], [2.003, 4.01, 12.72], [2.003, 8.023, 12.72], [6.016, 8.023, 12.72], [6.016, 4.01, 12.72], [4.011, 6.016, 12.788], [8.024, 2.002, 12.788], [4.011, 2.002, 12.788], [8.024, 6.016, 12.788], [-0.004, 4.009, 14.152], [-0.004, 8.022, 14.152], [4.009, 4.009, 14.152], [4.009, 8.022, 14.152], [2.002, -0.005, 15.523], [2.002, 4.009, 15.523], [6.015, -0.005, 15.523], [6.015, 4.009, 15.523], [-0.005, 2.002, 15.533], [-0.005, 6.016, 15.533], [4.008, 2.002, 15.534], [4.008, 6.016, 15.534], [6.015, 6.015, 16.949], [6.015, 2.002, 16.949], [2.002, 6.015, 16.949], [2.002, 2.002, 16.949], [-0.004, 6.015, 18.377], [-0.004, 2.002, 18.377], [4.009, 6.015, 18.377], [4.009, 2.002, 18.377], [6.014, 8.022, 18.366], [6.014, 4.009, 18.366], [2.001, 8.022, 18.366], [2.001, 4.009, 18.366]]}}, {"contact_face": "(100)", "contact_strains_percent": [0.2, 0.2], "area_angstrom2": 80.5, "formula": "H39Ge83La27", "electron_barrier_eV": 0.35, "hole_barrier_eV": 0.3, "interface_energy_J_per_m2": 0.02, "depth_of_the_deepest_atom_whose_bonding_differs_from_the_bulks_angstrom": 4.2, "k_mesh": [4, 4, 1], "largest_force_eV_per_angstrom": 0.073, "relaxation_settled": true, "thickest_mixed_layer_angstrom": 2.8, "contact_atoms": 66, "contact_atoms_over_3.6_angstrom_from_the_semiconductors": 33, "structure_from_the_learned_potential": {"lattice_angstrom": [[4.013, 8.027, 0.0], [-8.027, 4.013, 0.0], [4.829, 0.517, 37.435]], "species": ["La", "H", "La", "La", "La", "La", "H", "H", "H", "H", "H", "H", "H", "Ge", "Ge", "La", "H", "La", "La", "La", "Ge", "Ge", "Ge", "La", "Ge", "Ge", "Ge", "Ge", "Ge", "Ge", "Ge", "Ge", "Ge", "Ge", "Ge", "Ge", "Ge", "Ge", "Ge", "Ge", "Ge", "Ge", "Ge", "Ge", "Ge", "Ge", "Ge", "Ge", "Ge", "Ge", "Ge", "Ge", "Ge", "Ge", "Ge", "Ge", "Ge", "Ge", "Ge", "Ge", "Ge", "Ge", "Ge", "Ge", "Ge", "Ge", "Ge", "Ge", "Ge", "Ge", "Ge", "Ge", "Ge", "Ge", "Ge", "Ge", "Ge", "Ge", "Ge", "Ge", "Ge", "Ge", "Ge", "Ge", "Ge", "Ge", "Ge", "Ge", "Ge", "Ge", "Ge", "Ge", "Ge", "Ge", "La", "La", "Ge", "Ge", "Ge", "Ge", "Ge", "Ge", "Ge", "Ge", "La", "La", "La", "La", "La", "H", "H", "H", "H", "H", "H", "H", "H", "H", "H", "La", "La", "La", "La", "La", "H", "H", "H", "H", "H", "H", "H", "H", "H", "H", "La", "La", "La", "La", "La", "H", "H", "H", "H", "H", "H", "H", "H", "H", "H"], "cartesian_positions_angstrom": [[-6.931, 4.776, -15.952], [-3.199, 10.209, -15.95], [-3.718, 7.519, -15.793], [-0.519, 9.858, -15.733], [1.926, 6.576, -15.567], [-1.246, 4.23, -15.519], [-0.061, 5.944, -14.6], [-2.62, 5.954, -14.394], [0.621, 8.247, -14.345], [-2.954, 3.042, -14.328], [3.563, 7.868, -14.359], [-2.057, 8.646, -14.347], [-5.568, 3.533, -14.347], [1.158, 2.686, -13.736], [-5.131, 8.287, -13.222], [-1.725, 1.356, -12.939], [-1.508, 4.567, -12.887], [-1.063, 7.081, -12.868], [-3.132, 10.403, -12.804], [-4.09, 4.846, -12.818], [1.809, 6.323, -12.172], [-6.942, 5.205, -11.673], [-0.395, 9.946, -11.481], [0.215, 4.002, -10.942], [-2.6, 6.033, -10.11], [-2.282, 2.097, -10.076], [2.888, 6.159, -9.966], [-5.32, 5.925, -9.888], [-2.344, 10.044, -9.796], [2.071, 8.116, -8.632], [-5.815, 8.08, -8.603], [-2.164, 4.078, -8.58], [-2.098, 7.942, -8.553], [-5.971, 4.032, -8.422], [0.009, 4.04, -7.261], [0.018, 7.941, -7.224], [-0.013, 0.12, -7.095], [-3.98, 8.03, -6.994], [-4.011, 3.95, -6.987], [0.006, 9.92, -5.689], [-4.019, 5.995, -5.633], [-4.016, 10.106, -5.678], [0.003, 2.096, -5.694], [0.006, 5.995, -5.728], [2.007, 6.02, -4.257], [-2.007, 2.007, -4.257], [-2.007, 6.02, -4.257], [-2.007, 10.033, -4.257], [-6.02, 6.02, -4.257], [2.007, 8.027, -2.838], [-2.007, 4.013, -2.838], [-2.007, 8.027, -2.838], [-6.02, 4.013, -2.838], [-6.02, 8.027, -2.838], [-4.013, 8.027, -1.419], [0.0, 0.0, -1.419], [0.0, 4.013, -1.419], [0.0, 8.027, -1.419], [-4.013, 4.013, -1.419], [-4.013, 10.033, 0.0], [0.0, 2.007, 0.0], [0.0, 6.02, 0.0], [0.0, 10.033, 0.0], [-4.013, 6.02, 0.0], [-2.007, 6.02, 1.419], [-2.007, 10.033, 1.419], [-6.02, 6.02, 1.419], [2.007, 6.02, 1.419], [-2.007, 2.007, 1.419], [-2.007, 8.027, 2.838], [-6.02, 4.013, 2.838], [-6.02, 8.027, 2.838], [2.007, 8.027, 2.838], [-2.007, 4.013, 2.838], [0.0, 4.013, 4.257], [0.0, 8.027, 4.257], [-4.013, 4.013, 4.257], [-4.013, 8.027, 4.257], [0.0, 0.0, 4.257], [-0.033, 6.01, 5.689], [0.01, 10.044, 5.67], [-4.012, 6.014, 5.706], [-3.942, 10.034, 5.704], [-0.009, 2.004, 5.674], [2.011, 5.924, 7.049], [-6.052, 5.927, 7.098], [-2.017, 5.934, 7.169], [-2.012, 1.997, 7.098], [-1.936, 10.074, 7.168], [1.636, 7.98, 8.412], [1.904, 3.866, 8.548], [-2.047, 3.988, 8.672], [-6.102, 4.14, 8.783], [-2.034, 7.632, 8.933], [-4.1, 10.077, 9.467], [-0.162, 9.75, 9.74], [-0.015, 4.184, 10.072], [-4.226, 7.13, 10.124], [-3.99, 4.629, 10.286], [-1.133, 0.663, 10.58], [-0.783, 6.493, 10.933], [0.305, 2.361, 11.807], [-4.353, 8.681, 12.126], [1.008, 7.976, 12.097], [-4.888, 5.917, 13.138], [-2.513, 2.761, 13.1], [0.741, 5.07, 13.179], [-4.115, 11.531, 13.199], [-1.659, 8.303, 13.36], [-3.68, 4.319, 14.572], [-6.488, 4.725, 14.595], [-0.934, 3.899, 14.616], [-1.32, 1.168, 14.598], [-0.039, 9.629, 14.625], [-6.102, 7.45, 14.648], [-3.296, 7.028, 14.668], [2.344, 6.301, 14.648], [-0.49, 6.639, 14.684], [-2.874, 9.965, 14.661], [1.123, 7.935, 15.953], [0.304, 2.292, 16.004], [-4.483, 8.699, 15.978], [-5.285, 3.121, 16.008], [-2.091, 5.479, 16.049], [2.352, 6.329, 17.402], [-0.075, 9.522, 17.452], [-6.52, 4.716, 17.443], [-0.87, 3.873, 17.461], [-3.324, 7.102, 17.447], [-6.1, 7.519, 17.42], [-0.46, 6.716, 17.437], [-2.885, 9.911, 17.432], [-1.303, 1.089, 17.446], [-3.706, 4.282, 17.475], [-4.081, 11.509, 18.847], [-2.491, 2.676, 18.908], [-4.923, 5.916, 18.869], [0.78, 5.124, 18.845], [-1.704, 8.298, 18.853], [-1.214, 1.044, 20.228], [-3.843, 4.262, 20.214], [-6.059, 7.557, 20.328], [-0.464, 6.705, 20.258], [-2.882, 9.908, 20.325], [2.371, 6.311, 20.334], [-0.193, 9.54, 20.24], [-6.523, 4.688, 20.33], [-0.75, 3.862, 20.144], [-3.318, 7.119, 20.312]]}, "structure_relaxed_in_r2scan": {"lattice_angstrom": [[4.013, 8.027, 0.0], [-8.027, 4.013, 0.0], [4.809, 0.53, 37.37]], "species": ["La", "H", "La", "La", "La", "La", "H", "H", "H", "H", "H", "H", "H", "Ge", "Ge", "La", "H", "La", "La", "La", "Ge", "Ge", "Ge", "La", "Ge", "Ge", "Ge", "Ge", "Ge", "Ge", "Ge", "Ge", "Ge", "Ge", "Ge", "Ge", "Ge", "Ge", "Ge", "Ge", "Ge", "Ge", "Ge", "Ge", "Ge", "Ge", "Ge", "Ge", "Ge", "Ge", "Ge", "Ge", "Ge", "Ge", "Ge", "Ge", "Ge", "Ge", "Ge", "Ge", "Ge", "Ge", "Ge", "Ge", "Ge", "Ge", "Ge", "Ge", "Ge", "Ge", "Ge", "Ge", "Ge", "Ge", "Ge", "Ge", "Ge", "Ge", "Ge", "Ge", "Ge", "Ge", "Ge", "Ge", "Ge", "Ge", "Ge", "Ge", "Ge", "Ge", "Ge", "Ge", "Ge", "Ge", "La", "La", "Ge", "Ge", "Ge", "Ge", "Ge", "Ge", "Ge", "Ge", "La", "La", "La", "La", "La", "H", "H", "H", "H", "H", "H", "H", "H", "H", "H", "La", "La", "La", "La", "La", "H", "H", "H", "H", "H", "H", "H", "H", "H", "H", "La", "La", "La", "La", "La", "H", "H", "H", "H", "H", "H", "H", "H", "H", "H"], "cartesian_positions_angstrom": [[-6.923, 4.731, -15.953], [-3.341, 10.178, -15.813], [-3.716, 7.458, -15.78], [-0.43, 9.841, -15.723], [1.943, 6.546, -15.52], [-1.265, 4.198, -15.543], [-0.101, 5.979, -14.605], [-2.584, 5.937, -14.361], [0.648, 8.234, -14.279], [-2.937, 3.029, -14.253], [3.608, 7.855, -14.3], [-2.022, 8.616, -14.318], [-5.559, 3.481, -14.331], [1.21, 2.656, -13.742], [-5.128, 8.274, -13.193], [-1.687, 1.324, -12.926], [-1.418, 4.522, -12.854], [-1.04, 7.064, -12.831], [-3.107, 10.373, -12.842], [-4.074, 4.817, -12.829], [1.84, 6.308, -12.148], [-6.904, 5.146, -11.644], [-0.401, 9.973, -11.434], [0.21, 3.957, -10.967], [-2.668, 6.03, -10.085], [-2.307, 2.104, -10.062], [2.873, 6.164, -9.93], [-5.344, 5.935, -9.857], [-2.36, 10.038, -9.781], [2.061, 8.132, -8.618], [-5.833, 8.092, -8.565], [-2.168, 4.078, -8.569], [-2.106, 7.939, -8.546], [-5.989, 4.019, -8.419], [-0.006, 4.047, -7.23], [0.011, 7.954, -7.221], [-0.018, 0.116, -7.08], [-3.975, 8.025, -6.983], [-4.024, 3.957, -6.986], [0.006, 9.933, -5.688], [-4.021, 5.995, -5.63], [-4.018, 10.1, -5.675], [0.002, 2.087, -5.684], [0.006, 6.014, -5.721], [2.007, 6.02, -4.257], [-2.007, 2.007, -4.257], [-2.007, 6.02, -4.257], [-2.007, 10.033, -4.257], [-6.02, 6.02, -4.257], [2.007, 8.027, -2.838], [-2.007, 4.013, -2.838], [-2.007, 8.027, -2.838], [-6.02, 4.013, -2.838], [-6.02, 8.027, -2.838], [-4.013, 8.027, -1.419], [0.0, 0.0, -1.419], [0.0, 4.013, -1.419], [0.0, 8.027, -1.419], [-4.013, 4.013, -1.419], [-4.013, 10.033, 0.0], [0.0, 2.007, 0.0], [0.0, 6.02, 0.0], [0.0, 10.033, 0.0], [-4.013, 6.02, 0.0], [-2.007, 6.02, 1.419], [-2.007, 10.033, 1.419], [-6.02, 6.02, 1.419], [2.007, 6.02, 1.419], [-2.007, 2.007, 1.419], [-2.007, 8.027, 2.838], [-6.02, 4.013, 2.838], [-6.02, 8.027, 2.838], [2.007, 8.027, 2.838], [-2.007, 4.013, 2.838], [0.0, 4.013, 4.257], [0.0, 8.027, 4.257], [-4.013, 4.013, 4.257], [-4.013, 8.027, 4.257], [0.0, 0.0, 4.257], [-0.038, 6.018, 5.705], [0.02, 10.055, 5.657], [-3.98, 6.031, 5.708], [-3.906, 10.044, 5.682], [0.003, 2.006, 5.657], [2.047, 5.939, 7.03], [-6.039, 5.973, 7.056], [-2.004, 5.993, 7.216], [-1.995, 1.983, 7.082], [-1.91, 10.074, 7.14], [1.586, 7.954, 8.383], [1.877, 3.896, 8.533], [-2.081, 3.981, 8.608], [-6.139, 4.186, 8.68], [-2.022, 7.561, 9.142], [-4.002, 10.037, 9.445], [-0.152, 9.798, 9.692], [-0.072, 4.094, 10.07], [-4.305, 7.117, 10.117], [-4.121, 4.65, 10.205], [-1.204, 0.538, 10.571], [-0.942, 6.283, 11.04], [0.32, 2.244, 11.756], [-4.444, 8.603, 12.129], [0.909, 7.928, 12.08], [-4.879, 5.784, 13.119], [-2.544, 2.705, 13.092], [0.724, 5.001, 13.214], [-4.088, 11.469, 13.158], [-1.698, 8.278, 13.407], [-3.662, 4.262, 14.59], [-6.501, 4.678, 14.564], [-0.955, 3.859, 14.608], [-1.324, 1.128, 14.557], [-0.046, 9.596, 14.635], [-6.092, 7.363, 14.633], [-3.32, 6.923, 14.652], [2.339, 6.261, 14.619], [-0.49, 6.58, 14.681], [-2.907, 9.935, 14.649], [1.129, 7.899, 15.97], [0.292, 2.249, 16.013], [-4.503, 8.651, 15.98], [-5.309, 3.078, 16.01], [-2.09, 5.44, 16.105], [2.351, 6.282, 17.38], [-0.084, 9.506, 17.422], [-6.51, 4.688, 17.428], [-0.872, 3.83, 17.458], [-3.338, 7.066, 17.436], [-6.111, 7.483, 17.414], [-0.457, 6.684, 17.418], [-2.908, 9.897, 17.416], [-1.302, 1.054, 17.42], [-3.722, 4.241, 17.47], [-4.095, 11.491, 18.826], [-2.502, 2.628, 18.878], [-4.928, 5.894, 18.879], [0.767, 5.101, 18.833], [-1.713, 8.275, 18.785], [-1.215, 1.024, 20.251], [-3.875, 4.204, 20.174], [-6.04, 7.547, 20.292], [-0.497, 6.698, 20.248], [-2.856, 9.889, 20.314], [2.373, 6.291, 20.313], [-0.226, 9.509, 20.227], [-6.508, 4.641, 20.316], [-0.76, 3.808, 20.118], [-3.298, 7.11, 20.299]]}}], "notes_on_the_results": {"notes": ["at electron barriers under 0.28 eV the Fermi level is inside r²SCAN's own conduction band, whose electrons may hold the barrier up", "in 1 of its 2 cells the two crystals have mixed, so the interface isn't abrupt: the barrier there is that of the mixed layer found, and not of the contact's own crystal and face, and the interface energy includes the heat of that reaction, as far as this thin cell and short search let it go", "the search could add or remove atoms at the chemical potentials given, as if from a reservoir, and the interface energy includes what that gained; had the two crystals been their only source, with pure elements left over, the same cells would give 0.51 J/m², or less if those elements reacted in turn"]}, "run_times": ["structure search with the learned potential PET-MAD, 3 runs (112 to 149 atoms): 569 to 1,010 s each on 16 vCPUs (AMD EPYC).", "r²SCAN relaxation in our DFT code, 2 runs (112 to 149 atoms): 286 to 569 s each on 16 vCPUs (AMD EPYC).", "r²SCAN single point in our DFT code (112 atoms): 490 s on 16 vCPUs (Intel Xeon).", "r²SCAN single point in our DFT code (149 atoms): 215 s on 16 vCPUs (AMD EPYC)."]}